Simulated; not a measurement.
{"formula": "IrSbTe", "space_group": "P2_13", "property": "Pockels effect", "method": {"name": "r²SCAN perturbation theory for χ⁽²⁾, the Raman tensors, the Born charges and the vibrations at Γ, in a clamped cell at 0 K and at low optical frequency", "program": "The DFT code, with our own scripts for combining those by Veithen, Gonze and Ghosez's formula", "known_error": "In our tests on three crystals whose gaps in r²SCAN are under 1.5 eV, CdSe's r was 0.9 times the measured one, GaAs's 1.4 times, and CuCl's had the wrong sign."}, "notes": ["r is in Voigt's notation, with x, y and z along a, b and c. Symmetry gives the entries that aren't listed, and all change sign in the inverted crystal.", "Each largest value is over all polarisations of the light and directions of the field. The field's sense, which isn't given, is the one that makes r positive, and its parts' signs follow that.", "A field E changes the refractive index n by −n³rE/2.", "A direction in square brackets is a lattice vector's.", "The values leave out spin–orbit coupling."], "caution": "The crystal's structure or ground state is in some doubt; see the notes after the results.", "values": {"largest_r_pm_per_V": 0.5, "largest_n3r_pm_per_V": 37.5, "largest_n3r_over_the_permittivity_along_the_field_pm_per_V": 1.61, "of_the_largest_r": {"light_polarised": "along [111]", "field": "along [111]", "electrons_part_pm_per_V": 0.48, "ions_part_pm_per_V": 0.01, "clamped_permittivity_along_the_field": 23.3, "vibrations_that_give_most": [{"frequency_cm-1": 143, "part_pm_per_V": -0.07, "kinetic_energy": "73% on Ir, 15% on Sb and 12% on Te"}, {"frequency_cm-1": 207, "part_pm_per_V": 0.05, "kinetic_energy": "54% on Sb and 42% on Te"}, {"frequency_cm-1": 199, "part_pm_per_V": 0.04, "kinetic_energy": "41% on Sb, 40% on Ir and 19% on Te"}]}, "r_pm_per_V": {"r41": 0.43}, "electrons_parts_pm_per_V": {"r41": 0.42}, "ions_parts_pm_per_V": {"r41": 0.01}, "refractive_index": 4.221}, "structure": {"cell": {"a": 6.448}, "sites": [["Ir", "4a", 0.0021, 0.0021, 0.0021], ["Sb", "4a", 0.6268, 0.6268, 0.6268], ["Te", "4a", 0.3749, 0.3749, 0.3749]], "relaxed_in": "r²SCAN", "starting_structure": "a calculated one from the Materials Project"}, "ground_state": {"method": "r²SCAN", "program": "dft", "energy_above_hull_meV_per_atom": 0, "magnetic_order": "none"}, "notes_on_the_results": {"notes": ["The electrons' response keeps r²SCAN's own gap, which is about 1.0 eV on its k-mesh, though a mesh can miss the band edges. The cell is clamped, as above its acoustic resonances, so the part that a piezoelectric strain adds is left out.", "The product n³r is largest for about the same light and field as r.", "The ratio of n³r to the clamped permittivity along the field is largest for about the same light and field as r.", "The remaining notes are on the crystal's structure and ground state.", "Without spin–orbit coupling, a narrow gap in r²SCAN of a compound of Sb, Te, Hg or Tl can be too wide as well as too narrow."]}, "run_times": {"this_property": ["r²SCAN DFPT Raman tensors and χ⁽²⁾ with their ground state (12 atoms, 4×4×4 k-mesh, 6×6×6 k-mesh for the density and further k-points of its own for the field's response): 2.9 min on 16 vCPUs (AMD EPYC).", "r²SCAN DFPT Γ-point phonons, permittivity and Born charges with their ground state (12 atoms, 5×5×5 k-mesh, further k-points of its own for the field's response): 53 s on 16 vCPUs (AMD EPYC).", "Together these used 61 vCPU-minutes."]}}